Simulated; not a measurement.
{"material": "PdBi", "space_group": "P2_1/c (14)", "method": "Plane-wave PAW DFT in our DFT code, on a perfect, fully ordered crystal, which may really be disordered, or stable only at another pressure or temperature. The main method, r²SCAN, relaxed it at 0 K within its space group, and searched its primitive cell for a lower electronic or magnetic state. Its Fermi surface is in r²SCAN, PBEsol, LAK (the meta-GGA of Lebeda, Aschebrock and Kümmel), HSE06 and r²SCAN with spin–orbit coupling, all from that structure and any moments, with no further search. Spin–orbit coupling is left out unless it's named. The interpolated bands were cut into sheets at a row of energies, for a thermal mean at 295 K, and Chambers's formula was summed over the electrons' semiclassical orbits on them, without magnetic breakdown. Except in any section on phonons, the scattering isn't calculated. Every state is assumed to have either the same mean free path λ or the same relaxation time, whose size then cancels from the weak-field Hall coefficient. In r²SCAN, PBEsol, LAK, HSE06 and r²SCAN with spin–orbit coupling the sheets are the program's coarser ones, since the run with the usual ones failed. The Hall tensors for assumed scattering in r²SCAN, PBEsol, LAK, HSE06 and r²SCAN with spin–orbit coupling, at 295 K, and any bands' parts of them, come instead from further runs, in which our own code summed the weak-field limit of Chambers's formula over the sheets' triangles, with no orbits. Those sheets were cut at the usual accuracy, though in HSE06 and r²SCAN with spin–orbit coupling without the program's optional refinement.", "definitions": "The Hall tensor R is that of E = (R B) × J, and is negative for electrons. Its mean is a third of its trace. The Hall density is 1/|eR|, from that mean, and counts the carriers only for a single round pocket. ρλ is the resistivity times an equal path, and its mean is that of the mean conductivity. The Hall mobility is the size of the mean R over the mean resistivity, so in an anisotropic metal it mixes directions. It's left out where the anisotropy is extreme, or puts it above the mobility for every choice of axes. The ballistic conductance is per area of the named plane. x lies along a, y in the plane of a and b, and z at right angles to both.", "tests": "Our tests, as shares of a Hall tensor's largest component (or of 0.5e-10 m³/C, if that is more), for assumed scattering: in the main method, finer meshes and sheets moved about 4,000 metals' tensors at 0 K by a median 0.3%, about one in 100 by over 10%, and the worst by 56%. Our own sum over the triangles stands in for the orbits where the usual sheets failed, where ρλ differs over tenfold between directions, or where the tensors at 0 and 295 K lie very far apart. In PBEsol, VASP with BoltzTraP2 repeated 131 cells of up to 8 atoms within a median 2.5% for equal paths and 5% for equal times, though a tenth were over about 20% off, and the worst 73%. The finer settings moved the mean transverse magnetoresistance at 100 T nm by a median 0.3% of itself and up to 20%, where it's over 0.001%. HSE06's k-mesh is twice as coarse as the others', and neither it nor the phonons' meshes were tested.", "lab_check": "Our Hall coefficients missed their lab check, which was fixed beforehand for equal paths. In 15 nonmagnetic compounds at room temperature, two of them silicides and none an aluminide, the main method's differed from the measured ones by a median 59%, with one sign wrong, and 5 of 14 elements' signs were wrong too. For equal times the compounds' differed by 57%, with no sign wrong. With the phonons' own scattering they differed by 39%, with no sign wrong, in the 14 that gave a value. Most of the measurements are of films or were read off figures, and three doubtful ones were left out. Other studies of three of our worst misses, which we looked for only afterwards, differ from those used by up to tenfold and lie nearer to ours, so these figures may overstate our errors up to twofold.", "series": ["The Bi–Pd system: Hall coefficients"], "doubts": ["Some of these results are doubtful; see the notes after them."], "with_the_phonons'_scattering": "Its phonons weren't calculated, so its stability is unchecked too.", "Hall_coefficient_at_295_K_for_assumed_scattering_1e-10_m3_C": {"r²SCAN": {"equal_mean_free_paths": {"xx": 1.4, "xz": 0.946, "yy": 0.706, "zx": 1.01, "zz": -1.2, "mean": 0.303}, "equal_relaxation_times": {"xx": 1.26, "xz": 0.253, "yy": 2.5, "zx": 0.203, "zz": -1.08, "mean": 0.895}}, "PBEsol": {"equal_mean_free_paths": {"xx": 1.14, "xz": 0.802, "yy": 0.635, "zx": 0.857, "zz": -1.27, "mean": 0.168}, "equal_relaxation_times": {"xx": 0.873, "xz": 0.192, "yy": 2.52, "zx": 0.13, "zz": -1.42, "mean": 0.66}}, "LAK": {"equal_mean_free_paths": {"xx": 1.32, "xz": 1.08, "yy": 0.901, "zx": 1.15, "zz": -1.14, "mean": 0.358}, "equal_relaxation_times": {"xx": 1.38, "xz": 0.38, "yy": 2.44, "zx": 0.349, "zz": -0.899, "mean": 0.973}}, "HSE06": {"equal_mean_free_paths": {"xx": 1.46, "xz": 1.14, "yy": 0.834, "zx": 1.23, "zz": -1.41, "mean": 0.294}, "equal_relaxation_times": {"xx": 1.33, "xz": 0.314, "yy": 2.45, "zx": 0.272, "zz": -1.14, "mean": 0.883}}, "r²SCAN with spin–orbit coupling": {"equal_mean_free_paths": {"xx": 1.4, "xz": 0.595, "yy": 1.28, "zx": 0.625, "zz": 1.14, "mean": 1.27}, "equal_relaxation_times": {"xx": 1.74, "xz": 0.339, "yy": 3.56, "zx": 0.332, "zz": 1.18, "mean": 2.16}}}, "its_mean_for_equal_paths": {"sign": "All 5 methods with a value have it positive, though they share that assumption.", "range_across_methods_1e-10_m3_C": 1.1, "as_percent_of_their_mean_size": 230.0}, "from_that_mean": {"r²SCAN": {"sign": "as of holes", "Hall_density_1e22_per_cm3": 20.6, "Hall_density_per_atom": 4.42, "Hall_mobility_for_each_nm_of_path_cm2_V_s": 0.208}, "PBEsol": {"sign": "as of holes", "Hall_density_1e22_per_cm3": 37.1, "Hall_density_per_atom": 7.94, "Hall_mobility_for_each_nm_of_path_cm2_V_s": 0.115}, "LAK": {"sign": "as of holes", "Hall_density_1e22_per_cm3": 17.4, "Hall_density_per_atom": 3.73, "Hall_mobility_for_each_nm_of_path_cm2_V_s": 0.245}, "HSE06": {"sign": "as of holes", "Hall_density_1e22_per_cm3": 21.2, "Hall_density_per_atom": 4.54, "Hall_mobility_for_each_nm_of_path_cm2_V_s": 0.2}, "r²SCAN with spin–orbit coupling": {"sign": "as of holes", "Hall_density_1e22_per_cm3": 4.89, "Hall_density_per_atom": 1.05, "Hall_mobility_for_each_nm_of_path_cm2_V_s": 0.762}}, "by_band_in_r²SCAN_for_equal_paths": {"about": "The bands near the Fermi level, upwards in energy, but for those with next to no part. Two that a screw axis sticks together on a face of the zone count as one.", "bands": [{"percent_of_the_conductivity": 12.8, "part_of_the_mean_Hall_coefficient_1e-10_m3_C": 1.34}, {"percent_of_the_conductivity": 28.8, "part_of_the_mean_Hall_coefficient_1e-10_m3_C": 1.75}, {"percent_of_the_conductivity": 56.5, "part_of_the_mean_Hall_coefficient_1e-10_m3_C": -2.25}, {"percent_of_the_conductivity": 1.9, "part_of_the_mean_Hall_coefficient_1e-10_m3_C": -0.528}]}, "magnetoresistance": {"about": "The rise of the resistivity in a field, in % and to no finer than 0.001, for equal paths. It depends only on the field times the path. A mean is over fields and currents along x, y and z. These values have no lab check.", "transverse_mean": {"r²SCAN": {"100 T nm": 3.6, "1000 T nm": 63.0}, "PBEsol": {"100 T nm": 3.6, "1000 T nm": 63.0}, "LAK": {"100 T nm": 3.5, "1000 T nm": 61.0}, "HSE06": {"100 T nm": 3.5, "1000 T nm": 62.0}, "r²SCAN with spin–orbit coupling": {"100 T nm": 2.3, "1000 T nm": 56.0}}, "longitudinal_mean": {"r²SCAN": {"100 T nm": 2.0, "1000 T nm": 32.0}, "PBEsol": {"100 T nm": 1.9, "1000 T nm": 32.0}, "LAK": {"100 T nm": 2.0, "1000 T nm": 33.0}, "HSE06": {"100 T nm": 2.0, "1000 T nm": 33.0}, "r²SCAN with spin–orbit coupling": {"100 T nm": 0.88, "1000 T nm": 17.0}}, "in_r²SCAN_at_100_T_nm": {"field along x": {"current along x": 2.4, "current along y": 4.1, "current along z": 3.0}, "field along y": {"current along x": 3.8, "current along y": 1.6, "current along z": 2.6}, "field along z": {"current along x": 3.5, "current along y": 4.4, "current along z": 2.0}}}, "Fermi_surface": {"r²SCAN": {"rho_lambda_1e-16_ohm_m2": {"xx": 14.3, "xz": -0.288, "yy": 15.3, "zx": -0.288, "zz": 14.1, "mean": 14.5}, "mean_speed_1e5_m_s": 7.09, "ballistic_conductance_1e15_S_m2": {"(001)": 0.541, "(100)": 0.532, "(010)": 0.491, "(110)": 0.524, "(101)": 0.508, "(011)": 0.532, "(111)": 0.512}}, "PBEsol": {"rho_lambda_1e-16_ohm_m2": {"xx": 14.6, "xz": -0.164, "yy": 15.4, "zx": -0.164, "zz": 14.1, "mean": 14.7}, "mean_speed_1e5_m_s": 6.65, "ballistic_conductance_1e15_S_m2": {"(001)": 0.538, "(100)": 0.524, "(010)": 0.488, "(110)": 0.516, "(101)": 0.5, "(011)": 0.529, "(111)": 0.504}}, "LAK": {"rho_lambda_1e-16_ohm_m2": {"xx": 14.3, "xz": -0.357, "yy": 15.5, "zx": -0.357, "zz": 14.1, "mean": 14.6}, "mean_speed_1e5_m_s": 7.23, "ballistic_conductance_1e15_S_m2": {"(001)": 0.54, "(100)": 0.532, "(010)": 0.486, "(110)": 0.523, "(101)": 0.507, "(011)": 0.529, "(111)": 0.511}}, "HSE06": {"rho_lambda_1e-16_ohm_m2": {"xx": 14.5, "xz": -0.298, "yy": 15.6, "zx": -0.298, "zz": 14.2, "mean": 14.7}, "mean_speed_1e5_m_s": 8.15, "ballistic_conductance_1e15_S_m2": {"(001)": 0.537, "(100)": 0.527, "(010)": 0.484, "(110)": 0.519, "(101)": 0.502, "(011)": 0.526, "(111)": 0.506}}, "r²SCAN with spin–orbit coupling": {"rho_lambda_1e-16_ohm_m2": {"xx": 16.2, "xz": 0.241, "yy": 19.1, "zx": 0.241, "zz": 15.3, "mean": 16.7}, "mean_speed_1e5_m_s": 5.61, "ballistic_conductance_1e15_S_m2": {"(001)": 0.484, "(100)": 0.461, "(010)": 0.403, "(110)": 0.453, "(101)": 0.445, "(011)": 0.469, "(111)": 0.444}}}, "at_0_K": {"Hall_coefficient_1e-10_m3_C": {"r²SCAN": {"equal_mean_free_paths": {"xx": 1.58, "xz": 1.15, "yy": 0.408, "zx": 1.24, "zz": -1.54, "mean": 0.149}, "equal_relaxation_times": {"xx": 1.27, "xz": 0.271, "yy": 2.37, "zx": 0.232, "zz": -1.3, "mean": 0.781}}}, "largest_change_of_a_component_with_finer_meshes_and_sheets_in_r²SCAN": {"equal_mean_free_paths": {"1e-10_m3_C": 0.003, "percent_of_the_largest_component": 0.2}, "equal_relaxation_times": {"1e-10_m3_C": 0.005, "percent_of_the_largest_component": 0.2}}}, "copper_calculated_likewise": {"Hall_coefficient_at_295_K_1e-10_m3_C": {"with_the_phonons'_scattering": {"r²SCAN": -0.399, "PBEsol": -0.389, "RPBE": -0.477}, "equal_mean_free_paths": {"r²SCAN": -0.357, "PBEsol": -0.358, "LAK": -0.35, "HSE06": -0.375}, "equal_relaxation_times": {"r²SCAN": -0.452, "PBEsol": -0.453, "LAK": -0.444, "HSE06": -0.472}}, "transverse_magnetoresistance_at_100_T_nm_percent": {"r²SCAN": 0.027, "PBEsol": 0.027, "LAK": 0.027, "HSE06": 0.028}}, "structure_in_r²SCAN": {"conventional_cell": {"lengths_A": [5.6414, 10.8094, 5.7055], "angles_deg": [90.0, 99.92, 90.0]}, "primitive_vectors_A": [[5.6414, 0.0, 0.0], [0.0, 10.8094, 0.0], [-0.9827, 0.0, 5.6202]], "fractional_sites": [["Pd", 0.1003, 0.0814, 0.3397], ["Pd", 0.8997, 0.5814, 0.1603], ["Pd", 0.8997, 0.9186, 0.6603], ["Pd", 0.1003, 0.4186, 0.8397], ["Pd", 0.33, 0.5905, 0.5654], ["Pd", 0.67, 0.0905, 0.9346], ["Pd", 0.67, 0.4095, 0.4346], ["Pd", 0.33, 0.9095, 0.0654], ["Bi", 0.1491, 0.1424, 0.855], ["Bi", 0.8509, 0.6424, 0.645], ["Bi", 0.8509, 0.8576, 0.145], ["Bi", 0.1491, 0.3576, 0.355], ["Bi", 0.3813, 0.6396, 0.0864], ["Bi", 0.6187, 0.1396, 0.4136], ["Bi", 0.6187, 0.3604, 0.9136], ["Bi", 0.3813, 0.8604, 0.5864]]}, "notes_on_the_results": {"doubts": ["In HSE06 the program warned of a possible lower state, with a gap or unpaired spins, though true metals can get that warning too. None was searched for.", "In r²SCAN its bands' parts of the mean Hall coefficient for equal paths nearly cancel, so unequal scattering could change even its sign."]}, "run_times": ["r²SCAN relaxation of the crystal, with a search for lower electronic states, in our DFT code (16 atoms): 496 s on 32 vCPUs (AMD EPYC 9755).", "r²SCAN Fermi sheets at 295 K, with their orbits in a magnetic field, in our DFT code, in which at least one calculation stopped for want of memory: 228 s on 16 vCPUs (Intel Xeon).", "r²SCAN Fermi sheets at 295 K, with their orbits in a magnetic field, in our DFT code (16 atoms): 183 s on 16 vCPUs (Intel Xeon).", "r²SCAN Fermi sheets at 0 K, with their orbits in a magnetic field, in our DFT code, 2 runs (16 atoms): 109 to 292 s each on 16 vCPUs (Intel Xeon).", "PBEsol Fermi sheets at 295 K, with their orbits in a magnetic field, in our DFT code, in which at least one calculation stopped for want of memory: 234 s on 16 vCPUs (Intel Xeon).", "PBEsol Fermi sheets at 295 K, with their orbits in a magnetic field, in our DFT code (16 atoms): 163 s on 16 vCPUs (Intel Xeon).", "LAK Fermi sheets at 295 K, with their orbits in a magnetic field, in our DFT code, in which at least one calculation stopped for want of memory: 584 s on 16 vCPUs (Intel Xeon).", "LAK Fermi sheets at 295 K, with their orbits in a magnetic field, in our DFT code (16 atoms): 169 s on 16 vCPUs (Intel Xeon).", "HSE06 Fermi sheets at 295 K, with their orbits in a magnetic field, in our DFT code, in which at least one calculation stopped for want of memory: 581 s on 16 vCPUs (AMD EPYC).", "HSE06 Fermi sheets at 295 K, with their orbits in a magnetic field, in our DFT code (16 atoms): 363 s on 16 vCPUs (Intel Xeon).", "r²SCAN with spin–orbit coupling Fermi sheets at 295 K, with their orbits in a magnetic field, in our DFT code, in which at least one calculation stopped for want of memory: 966 s on 16 vCPUs (Intel Xeon).", "r²SCAN with spin–orbit coupling Fermi sheets at 295 K, with their orbits in a magnetic field, in our DFT code (16 atoms): 443 s on 16 vCPUs (Intel Xeon).", "r²SCAN Fermi sheets at 295 K, for the sum over their triangles, in our DFT code (16 atoms): 699 s on 16 vCPUs (AMD EPYC).", "PBEsol Fermi sheets at 295 K, for the sum over their triangles, in our DFT code, 2 runs (16 atoms): 141 to 1,236 s each on 16 vCPUs (Intel Xeon).", "LAK Fermi sheets at 295 K, for the sum over their triangles, in our DFT code, 2 runs (16 atoms): 85 to 871 s each on 16 vCPUs (AMD EPYC).", "HSE06 Fermi sheets at 295 K, for the sum over their triangles, in our DFT code (16 atoms): 427 s on 16 vCPUs (Intel Xeon).", "r²SCAN with spin–orbit coupling Fermi sheets at 295 K, for the sum over their triangles, in our DFT code (16 atoms): 271 s on 16 vCPUs (AMD EPYC)."]}